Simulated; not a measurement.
{"formula": "PtSi", "space_group": "Pnma", "property": "relaxed structure and ground state", "method": {"name": "vdW-DF2", "program": "VASP 6.6.1", "in_general": "The crystal is relaxed with density functional theory in VASP, a plane-wave PAW code, using vdW-DF2, a nonlocal van der Waals functional, with spin. DFT starts from a learned potential's guess (PET-MAD or PET-OMat) where that lies near the starting structure, and from the starting structure too where the guess goes far. A few collinear magnetic orders are tried wherever a moment survives, and the relaxation keeps the starting symmetry unless such an order lowers it. All this is at 0 K, for perfectly ordered crystals, without zero-point energy, spin–orbit coupling or a Hubbard U. VASP gives the energies, forces and stresses, and our own optimiser moves the atoms and the cell, with the stress corrected for the finite cutoff."}, "values": {"volume_Å3_per_atom": 17.23, "density_g_per_cm3": 10.76, "formation_energy_eV_per_atom": -0.418, "band_gap_eV": 0.0, "magnetic_order": "none"}, "structure": {"cell": {"a": 6.052, "b": 3.715, "c": 6.13}, "sites": [["Pt", "4c", 0.0305, 0.25, 0.1982], ["Si", "4c", 0.3212, 0.25, 0.92]], "relaxed_in": "vdW-DF2", "starting_structure": "a measured one from the Crystallography Open Database", "before_relaxation": {"space_group": "Pnma", "cell": {"a": 5.577, "b": 3.587, "c": 5.916}, "sites": [["Pt", "4c", 0.0044, 0.25, 0.1922], ["Si", "4c", 0.323, 0.25, 0.917]]}}, "measured": ["Measured at an unlisted temperature: a = 5.577 Å, b = 3.587 Å and c = 5.916 Å (Graeber et al., Acta Crystallographica B 29, 1991, 1973; COD 2106969). The relaxed volume is 16.4% larger. In the measured cell, the relaxed fractional coordinates put every atom within 0.15 Å of its measured place."], "notes_on_the_results": {"notes": ["Relaxed PtSi: space group Pnma, 8 atoms in the primitive cell, 17.23 Å³ per atom, 10.76 g/cm³", "Neighbours: Pt has 6 Si at 2.45 to 2.92 Å and 4 Pt (2 at 3.08 and 2 at 3.09 Å). Si has 6 Pt at 2.45 to 2.92 Å. The shortest Si–Si distance is 3.02 Å.", "Formation energy: −0.418 eV per atom, from fcc Pt (space group Fm-3m) and Si (space group Fd-3m).", "Magnetism: no moments. No lower state came from starting with parallel spins.", "Band gap (vdW-DF2): none, so it is a metal. The density of states at the Fermi level, averaged over about 0.1 eV, is 0.31 per eV per atom."]}, "run_times": {"this_calculation": ["VASP, vdW-DF2 single point, 4 runs (8 atoms): from 27 s (45 k-points, spin-polarised, light settings) to 1.9 min (160 k-points, spin-polarised, light settings) on 16 vCPUs (AMD EPYC), summing to 5.1 min.", "The learned potential PET-OMat, finite-difference Hessian to precondition DFT's relaxation, 2 runs (8 atoms): 9 to 10 s each on 4 vCPUs (AMD EPYC).", "VASP, vdW-DF2 relaxation, 2 runs (8 atoms): 4.1 min (160 k-points, 6 steps) and 6.3 min (320 k-points, 5 steps) on 16 vCPUs (AMD EPYC).", "VASP, vdW-DF2 single point with band energies (8 atoms, 320 k-points, bands at 141 k-points): 1.9 min on 16 vCPUs (Intel Xeon).", "Together these used 4.7 vCPU-hours."]}}